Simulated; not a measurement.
{"formula": "C14H8Mn2N2O10", "space_group": "P2_1/c", "property": "altermagnetism and spin splitting", "method": {"name": "r²SCAN+rVV10", "program": "dft", "known_error": "Its classing of a given order agreed with a second analysis for all 137 antiferromagnets in our tests, so it is as sure as the calculated order and structure."}, "notes": ["The remaining notes are on the crystal's structure and ground state.", "Without a U, the gap in r²SCAN+rVV10 of a compound with moments on an open d shell can be several times too narrow.", "r²SCAN+rVV10 can choose the wrong magnetic order, or give one to a crystal that really has none."], "values": {"is_altermagnet": false, "largest_spin_moment_within_a_sphere_μB": 4.16, "best_other_order_less_best_altermagnet_meV_per_magnetic_atom": -3.1}, "structure": {"cell": {"a": 11.288, "b": 5.271, "c": 14.811, "beta": 122.63}, "sites": [["N", "4e", 0.2103, 0.1668, 0.244], ["H", "4e", 0.1326, 0.2451, 0.4691], ["H", "4e", 0.2162, 0.0225, 0.5599], ["H", "4e", 0.363, 0.1576, 0.9995], ["H", "4e", 0.4716, 0.7537, 0.8548], ["Mn", "4e", 0.015, 0.2343, 0.5902], ["C", "4e", 0.1277, 0.0155, 0.811], ["C", "4e", 0.2366, 0.2095, 0.8312], ["C", "4e", 0.2447, 0.6727, 0.6539], ["C", "4e", 0.2935, 0.5257, 0.7552], ["C", "4e", 0.3495, 0.2325, 0.4329], ["C", "4e", 0.4095, 0.5961, 0.8537], ["C", "4e", 0.44, 0.0347, 0.4462], ["O", "4e", 0.0434, 0.5503, 0.2162], ["O", "4e", 0.1224, 0.101, 0.5057], ["O", "4e", 0.1234, 0.6112, 0.5757], ["O", "4e", 0.1307, 0.5572, 0.3936], ["O", "4e", 0.322, 0.6561, 0.1551]], "relaxed_in": "r²SCAN+rVV10", "starting_structure": "a measured one from the Crystallography Open Database"}, "ground_state": {"method": "r²SCAN+rVV10", "program": "dft", "energy_above_hull_meV_per_atom": 167, "magnetic_order": "antiferromagnetic"}, "notes_on_the_results": {"notes": ["In the calculated order, spins are opposed in all of the Mn–Mn pairs at 3.52 Å and in all at 3.76 Å. The real crystal's pattern can be another.", "It isn't an altermagnet, since an inversion takes one spin's atoms to the other's, which makes the two spins' bands the same at every k-point. Of the orders that were searched, the best altermagnet lies 3.1 meV per Mn higher. That compares the best order of each sort on the structure and k-points of the search's rougher runs, and so leaves out what each gains by relaxing."]}}